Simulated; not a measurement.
{"formula": "RbSrCl3", "space_group": "Pnma", "property": "Bader charges", "method": {"name": "r²SCAN+rVV10, with Bader's analysis of the density", "program": "our DFT code", "known_error": "In our tests on over 100 crystals, our DFT code's and VASP's mean charges of an element differed by 0.01 e in the median, and by about 0.3 e at most, in perchlorates, where our DFT code's match a calculation with all the electrons."}, "notes": ["A Bader charge is not an oxidation state: in a salt it's usually smaller, and in an alloy it also counts how the atoms share the space.", "Our own script averages the atoms' charges, and gives any maximum of the density on a bond between two like atoms of a non-metal or metalloid to those atoms.", "The remaining notes are on the crystal's structure and ground state.", "The gap of a halide in r²SCAN+rVV10 is typically 25 to 35% too narrow, by our tests."], "structure": {"cell": {"a": 7.98, "b": 10.88, "c": 7.514}, "sites": [["Rb", "4c", 0.0733, 0.25, 0.4746], ["Sr", "4a", 0, 0, 0], ["Cl", "4c", 0.4646, 0.25, 0.6088], ["Cl", "8d", 0.1981, 0.5558, 0.6918]], "relaxed_in": "r²SCAN+rVV10", "starting_structure": "a calculated one from the Materials Cloud three-dimensional crystals database, as copied in the data set Massive Atomic Diversity"}, "values": {"mean_charges_e": {"Rb": 0.87, "Sr": 1.62, "Cl": -0.83}, "mean_basin_volumes_Å3": {"Rb": 28.9, "Sr": 18.5, "Cl": 37.9}}, "ground_state": {"method": "r²SCAN+rVV10", "program": "our DFT code", "energy_above_hull_meV_per_atom": 33, "magnetic_order": "none"}, "run_times": {"this_property": ["Our DFT code, r²SCAN+rVV10 single point with Bader charges (20 atoms, 72 k-points): 13 s on 16 vCPUs (AMD EPYC)."]}}